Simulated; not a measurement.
{"series": "A metal's adatom takes a ligand from the terrace and desorbs (the metal and its face: Ru on Ru(10-10); the element that it takes: Cl; its other ligands, which are O atoms: 1; the atoms of that element on the cell's terrace: 6)", "what_changes": "the atoms of that element that it already has", "about": "These values are gathered from the members' own records, and the series may have further members that aren't given here. A pair of members is compared in the methods that have both. The methods disagree on it if two put it in opposite orders, each by more than any stated margin, and it's otherwise too close to tell if one is within that margin. Signs are counted likewise. A percentage is null where the mean size is within the margin. Agreement between methods doesn't show that they're right.", "quantities": [{"quantity": "the barrier to the ligand's uptake, from the lowest earlier minimum, in eV", "methods_and_checks": ["Plane-wave PAW DFT on slabs in the DFT code, with no zero-point terms. A learned potential proposed the structures, r²SCAN+rVV10 converged them, and any other method is a single point on those. This sort of step hasn't been checked against measurements. In a related check of 14 measured bonds of H, O, Cl and I atoms to metals, r²SCAN+rVV10 overbound by a mean 12% (28% in the four with a halogen), where RPBE erred by 5%. RPBE has no dispersion term, so can put a state that dispersion binds, as it does a large adsorbed molecule, far too high. The methods' agreement is therefore also counted without it. Each member's path starts from just one arrangement. So a difference of several tenths of an eV, or as much as a barrier itself, may only reflect the side from which the ligand comes, or a missed path."], "members": [{"member": "0", "note": "The path rises with no saddle. It counts from a form of the surface 0.37 eV below the prepared one."}, {"member": "1", "note": "Its own record lists a doubt. Its saddle is very loose, or another motion's.", "r²SCAN+rVV10": 0.42, "rev-vdW-DF2": 0.37, "RPBE": 0.33}, {"member": "2", "note": "Its own record lists a doubt. Its path ends 0.55 eV above the lowest adsorbed product found.", "r²SCAN+rVV10": 0.73, "rev-vdW-DF2": 0.71, "RPBE": 0.62}], "agreement": {"margin": 0.03, "all methods but RPBE": {"on_each_member's_sign": {"agree": 2, "disagree": 0}, "on_each_pair's_order": {"agree": 1, "disagree": 0}}, "all methods": {"on_each_member's_sign": {"agree": 2, "disagree": 0}, "on_each_pair's_order": {"agree": 1, "disagree": 0}}, "rev-vdW-DF2 against r²SCAN+rVV10": {"on_each_member's_sign": {"agree": 2, "disagree": 0}, "on_each_pair's_order": {"agree": 1, "disagree": 0}, "mean_difference": -0.035, "mean_absolute_difference_as_percent_of_the_mean_size": 6.1, "mean_absolute_difference_in_changes_between_members_as_percent_of_their_mean_size": 9.7}, "RPBE against r²SCAN+rVV10": {"on_each_member's_sign": {"agree": 2, "disagree": 0}, "on_each_pair's_order": {"agree": 1, "disagree": 0}, "mean_difference": -0.1, "mean_absolute_difference_as_percent_of_the_mean_size": 17.4, "mean_absolute_difference_in_changes_between_members_as_percent_of_their_mean_size": 6.5}}}, {"quantity": "the reaction energy of the ligand's uptake, to the lowest adsorbed product found, in eV", "methods_and_checks": ["Plane-wave PAW DFT on slabs in the DFT code, with no zero-point terms. A learned potential proposed the structures, r²SCAN+rVV10 converged them, and any other method is a single point on those. This sort of step hasn't been checked against measurements. In a related check of 14 measured bonds of H, O, Cl and I atoms to metals, r²SCAN+rVV10 overbound by a mean 12% (28% in the four with a halogen), where RPBE erred by 5%. RPBE has no dispersion term, so can put a state that dispersion binds, as it does a large adsorbed molecule, far too high. The methods' agreement is therefore also counted without it."], "members": [{"member": "0", "note": "Its own record lists a doubt. It counts from a form of the surface 0.37 eV below the prepared one.", "r²SCAN+rVV10": -0.76, "rev-vdW-DF2": -0.66, "RPBE": -0.39}, {"member": "1", "note": "Its own record lists a doubt.", "r²SCAN+rVV10": 0.27, "rev-vdW-DF2": 0.19, "RPBE": -0.15}, {"member": "2", "note": "Its own record lists a doubt.", "r²SCAN+rVV10": 0.17, "rev-vdW-DF2": 0.13, "RPBE": 0.28}], "agreement": {"margin": 0.03, "all methods but RPBE": {"on_each_member's_sign": {"agree": 3, "disagree": 0}, "on_each_pair's_order": {"agree": 3, "disagree": 0}}, "all methods": {"on_each_member's_sign": {"agree": 2, "disagree": 1}, "on_each_pair's_order": {"agree": 2, "disagree": 1}}, "rev-vdW-DF2 against r²SCAN+rVV10": {"on_each_member's_sign": {"agree": 3, "disagree": 0}, "on_each_pair's_order": {"agree": 3, "disagree": 0}, "mean_difference": -0.00667, "mean_absolute_difference_as_percent_of_the_mean_size": 18.3, "mean_absolute_difference_in_changes_between_members_as_percent_of_their_mean_size": 17.5}, "RPBE against r²SCAN+rVV10": {"on_each_member's_sign": {"agree": 2, "disagree": 1}, "on_each_pair's_order": {"agree": 2, "disagree": 1}, "mean_difference": 0.02, "mean_absolute_difference_as_percent_of_the_mean_size": 75.0, "mean_absolute_difference_in_changes_between_members_as_percent_of_their_mean_size": 76.7}}}, {"quantity": "the desorption energy of the lowest adsorbed product found, in eV", "methods_and_checks": ["Plane-wave PAW DFT on slabs in the DFT code, with no zero-point terms. A learned potential proposed the structures, r²SCAN+rVV10 converged them, and any other method is a single point on those. This sort of step hasn't been checked against measurements. In a related check of 14 measured bonds of H, O, Cl and I atoms to metals, r²SCAN+rVV10 overbound by a mean 12% (28% in the four with a halogen), where RPBE erred by 5%. RPBE has no dispersion term, so can put a state that dispersion binds, as it does a large adsorbed molecule, far too high. The methods' agreement is therefore also counted without it."], "members": [{"member": "0", "note": "Its own record lists a doubt.", "r²SCAN+rVV10": 6.05, "rev-vdW-DF2": 5.99, "RPBE": 3.92}, {"member": "1", "note": "Its own record lists a doubt.", "r²SCAN+rVV10": 5.4, "rev-vdW-DF2": 5.06, "RPBE": 2.86}, {"member": "2", "note": "Its own record lists a doubt.", "r²SCAN+rVV10": 5.87, "rev-vdW-DF2": 5.37, "RPBE": 2.44}], "agreement": {"margin": 0.03, "all methods but RPBE": {"on_each_member's_sign": {"agree": 3, "disagree": 0}, "on_each_pair's_order": {"agree": 3, "disagree": 0}}, "all methods": {"on_each_member's_sign": {"agree": 3, "disagree": 0}, "on_each_pair's_order": {"agree": 2, "disagree": 1}}, "rev-vdW-DF2 against r²SCAN+rVV10": {"on_each_member's_sign": {"agree": 3, "disagree": 0}, "on_each_pair's_order": {"agree": 3, "disagree": 0}, "mean_difference": -0.3, "mean_absolute_difference_as_percent_of_the_mean_size": 5.2, "mean_absolute_difference_in_changes_between_members_as_percent_of_their_mean_size": 67.7}, "RPBE against r²SCAN+rVV10": {"on_each_member's_sign": {"agree": 3, "disagree": 0}, "on_each_pair's_order": {"agree": 2, "disagree": 1}, "mean_difference": -2.7, "mean_absolute_difference_as_percent_of_the_mean_size": 46.8, "mean_absolute_difference_in_changes_between_members_as_percent_of_their_mean_size": 200.0}}}, {"quantity": "the reaction energy, to the product in the gas, in eV", "methods_and_checks": ["Plane-wave PAW DFT on slabs in the DFT code, with no zero-point terms. A learned potential proposed the structures, r²SCAN+rVV10 converged them, and any other method is a single point on those. This sort of step hasn't been checked against measurements. In a related check of 14 measured bonds of H, O, Cl and I atoms to metals, r²SCAN+rVV10 overbound by a mean 12% (28% in the four with a halogen), where RPBE erred by 5%. RPBE has no dispersion term, so can put a state that dispersion binds, as it does a large adsorbed molecule, far too high. The methods' agreement is therefore also counted without it."], "members": [{"member": "0", "note": "Its own record lists a doubt. It counts from a form of the surface 0.37 eV below the prepared one.", "r²SCAN+rVV10": 5.29, "rev-vdW-DF2": 5.32, "RPBE": 3.53}, {"member": "1", "note": "Its own record lists a doubt.", "r²SCAN+rVV10": 5.67, "rev-vdW-DF2": 5.24, "RPBE": 2.71}, {"member": "2", "note": "Its own record lists a doubt.", "r²SCAN+rVV10": 6.04, "rev-vdW-DF2": 5.51, "RPBE": 2.72}], "agreement": {"margin": 0.03, "all methods but RPBE": {"on_each_member's_sign": {"agree": 3, "disagree": 0}, "on_each_pair's_order": {"agree": 2, "disagree": 1}}, "all methods": {"on_each_member's_sign": {"agree": 3, "disagree": 0}, "on_each_pair's_order": {"agree": 0, "disagree": 2, "too_close_to_tell": 1}}, "rev-vdW-DF2 against r²SCAN+rVV10": {"on_each_member's_sign": {"agree": 3, "disagree": 0}, "on_each_pair's_order": {"agree": 2, "disagree": 1}, "mean_difference": -0.31, "mean_absolute_difference_as_percent_of_the_mean_size": 5.8, "mean_absolute_difference_in_changes_between_members_as_percent_of_their_mean_size": 74.7}, "RPBE against r²SCAN+rVV10": {"on_each_member's_sign": {"agree": 3, "disagree": 0}, "on_each_pair's_order": {"agree": 0, "disagree": 2, "too_close_to_tell": 1}, "mean_difference": -2.68, "mean_absolute_difference_as_percent_of_the_mean_size": 47.3, "mean_absolute_difference_in_changes_between_members_as_percent_of_their_mean_size": 208.0}}}]}